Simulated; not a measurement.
{"formula": "Ba2GdInTe5", "space_group": "Cmc2_1", "property": "relaxed structure and ground state", "method": {"name": "RPBE", "program": "dft", "in_general": "The crystal is relaxed with density functional theory in a plane-wave PAW code, using RPBE, a GGA functional, with spin. DFT starts from a learned potential's guess (PET-MAD or PET-OMat) where that lies near the starting structure, and from the starting structure too where the guess goes far. A few collinear magnetic orders are tried wherever a moment survives, and the relaxation keeps the starting symmetry unless such an order lowers it. All this is at 0 K, for perfectly ordered crystals, without zero-point energy, spin–orbit coupling, a Hubbard U or long-range dispersion forces.", "caveats": ["Spin–orbit coupling, which is left out, may narrow this gap. In our tests on 257 tellurides, pooled over methods from PBE and r²SCAN to hybrids and G₀W₀, it took 0.2 eV off the gap in the median, and up to 0.6."]}, "structure": {"cell": {"a": 4.653, "b": 21.108, "c": 14.545}, "sites": [["Ba", "4a", 0, 0.1212, 0], ["Ba", "4a", 0, 0.1277, 0.3639], ["Gd", "4a", 0, 0.2085, 0.6606], ["In", "4a", 0, 0.4395, 0.2467], ["Te", "4a", 0, 0.0522, 0.6301], ["Te", "4a", 0, 0.2923, 0.0166], ["Te", "4a", 0, 0.3095, 0.3138], ["Te", "4a", 0, 0.3533, 0.679], ["Te", "4a", 0, 0.4985, 0.9157]], "relaxed_in": "RPBE", "starting_structure": "a measured one from the Crystallography Open Database", "before_relaxation": {"space_group": "Cmc2_1", "cell": {"a": 4.501, "b": 20.064, "c": 14.078}, "sites": [["Ba", "4a", 0, 0.1191, 0], ["Ba", "4a", 0, 0.1308, 0.3674], ["Gd", "4a", 0, 0.2091, 0.6648], ["In", "4a", 0, 0.4442, 0.2483], ["Te", "4a", 0, 0.0499, 0.631], ["Te", "4a", 0, 0.292, 0.0218], ["Te", "4a", 0, 0.3097, 0.3166], ["Te", "4a", 0, 0.3562, 0.6818], ["Te", "4a", 0, 0.4959, 0.9207]]}}, "values": {"volume_Å3_per_atom": 39.68, "density_g_per_cm3": 5.51, "formation_energy_eV_per_atom": -1.323, "band_gap_eV": 0.85, "least_direct_gap_eV": 0.85, "magnetic_order": "antiferromagnetic", "net_spin_moment_μB_per_formula_unit": 0.0, "largest_atomic_spin_moment_μB": 6.91}, "measured": ["The calculation began from the structure of COD 4330903 (Yin et al., Inorganic Chemistry, 2012, doi:10.1021/ic301655e)."], "notes_on_the_results": {"notes": ["Relaxed Ba₂GdInTe₅: space group Cmc2_1, 18 atoms in the primitive cell, 39.68 Å³ per atom, 5.51 g/cm³", "Neighbours: Ba1 and Ba2 have 8 Te at 3.53 to 4.19 Å. Gd has 6 Te at 3.07 to 3.33 Å [GdTe₆ octahedron, angles 85 to 96°]. In has 4 Te (1 at 2.78, 2 at 2.88 and 1 at 2.91 Å) [InTe₄ tetrahedron, angles 98 to 119°]. Te1 has 2 In at 2.88 Å (108° apart), 1 Gd at 3.33 Å and 2 Ba at 4.12 and 4.19 Å. Te2 has 2 Gd at 3.13 Å (96° apart) and 3 Ba (1 at 3.62 and 2 at 3.63 Å). Te3 has 1 In at 2.91 Å, 2 Gd at 3.24 Å and 3 Ba (2 at 3.86 and 1 at 3.91 Å). Te4 has 1 Gd at 3.07 Å and 4 Ba (2 at 3.53 and 2 at 3.58 Å). Te5 has 1 In at 2.78 Å and 4 Ba (2 at 3.62 and 2 at 3.69 Å).", "Formation energy: −1.323 eV per atom, from bcc Ba (space group Im-3m), ferromagnetic hcp Gd (space group P6_3/mmc), tetragonal In (space group I4/mmm) and trigonal Te (space group P3_121).", "Magnetism: antiferromagnetic, with no net moment. Spins are opposed in all of the Gd–Gd pairs at 4.65 Å. The spins form (110) layers 1.9 to 2.6 Å apart, two up and two down. The moments within atomic spheres, whose radii are about 0.4 of each atom's shortest bond and so grow with it, are Gd ±6.91 μB.", "This is the lowest state found from seven collinear starts. On the structure relaxed from parallel spins, rougher runs with fewer k-points give the states these energies in meV per Gd, by the share of Gd–Gd pairs that are opposed: this order (all at 4.65 Å, half at 7.83 Å and half at 10.81 Å), −2.2; none at 4.65 Å, all at 7.83 Å and none at 10.81 Å, −0.3; none at 4.65 Å, all at 7.83 Å and all at 10.81 Å, −0.3; none at 4.65 Å, half at 7.83 Å and all at 10.81 Å, −0.2; parallel, 0. With the full k-points, and relaxed only where that promised a gain, this state lies 2.0 meV per Gd below parallel spins. Relaxing this order promised next to no gain, so its structure is the one to which the parallel start relaxed. The list leaves out further states, from −0.2 up.", "Band gap (RPBE): 0.85 eV, direct. That is in the zone of the magnetic cell, which is twice as large as the crystal's primitive cell and folds its bands. Spin–orbit coupling, which is left out, may narrow this gap. In our tests on 257 tellurides, pooled over methods from PBE and r²SCAN to hybrids and G₀W₀, it took 0.2 eV off the gap in the median, and up to 0.6."]}, "run_times": {"this_calculation": ["The learned potential PET-OMat, first guess at the structure, which DFT may not use (18 atoms): 18 s on 4 vCPUs (AMD EPYC).", "RPBE single point, 7 runs (spin-polarised): from 81 s (18 atoms, 24 k-points, light settings) to 2.9 min (36 atoms, 10 k-points, light settings) on 4 vCPUs (AMD EPYC), summing to 13 min.", "RPBE single point, 4 runs (spin-polarised): from 13 s (36 atoms, 12 k-points, light settings) to 2.4 min (18 atoms, 80 k-points) on 16 vCPUs, summing to 3.5 min.", "RPBE relaxation, 4 runs (spin-polarised): from 58 s (18 atoms, 80 k-points, 2 steps) to 4.3 min (18 atoms, 40 k-points, 10 steps) on 16 vCPUs, summing to 9.8 min.", "RPBE single point with band energies, 2 runs (36 atoms, 40 k-points, spin-polarised): 3.5 min (bands at 68 k-points) and 3.8 min (bands at 5 k-points) on 16 vCPUs (AMD EPYC).", "Together these used 6.4 vCPU-hours."]}}